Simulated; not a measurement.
{"formula": "BaCa2MgSi2O8", "space_group": "P-3", "property": "point defect", "of": {"defect": "Li on Mg's site"}, "method": {"name": "HSE06 supercell at one k-point, with the atoms held where r²SCAN left them after a search in PBEsol, and corrected for its size", "program": "VASP 6.6.1, with our DFT code for the band gap and the permittivities, and pydefect 0.10.1 for the correction", "known_error": "Only two deep acceptors' levels were checked, which were 0.06 and 0.13 eV deeper than measured."}, "notes": ["Charges from +3 to −1 were calculated, in a supercell of 112 atoms whose images lie 10.9 Å apart. There, at one mean-value k-point, away from Γ, VASP relaxed 14 defect structures with PBEsol, and then, with r²SCAN, the best at each charge that the defect held. A relaxation stops, often at its first step in the second functional, once it is predicted to gain under 4 meV more in the first or 8 meV in the second, and that gain is counted. One that runs out of steps may have up to 50 meV left. The size correction (after Kumagai and Oba) uses a static permittivity of 10.2 to 13.8 by axis.", "This Li has no valence electron left to give once the defect's charge is −1, so at +1 the further holes are on the host's atoms. Only the nearest neighbours are listed, so longer bonds may be left out.", "The remaining notes are on the crystal's structure and ground state.", "The gap in r²SCAN is typically 20 to 30% too narrow, by our tests."], "caution": "Some of these results are doubtful; see the notes after them.", "values": {"host_band_gap_eV": 6.93, "stable_charges": null, "transition_levels": [{"charges": "+1/-1", "above_valence_band_eV": null, "below_conduction_band_eV": null}]}, "structure": {"cell": {"a": 5.425, "c": 6.8}, "sites": [["Ba", "1a", 0, 0, 0], ["Ca", "2d", "1/3", "2/3", 0.3407], ["Mg", "1b", 0, 0, 0.5], ["Si", "2d", "1/3", "2/3", 0.7727], ["O", "2d", "1/3", "2/3", 0.0085], ["O", "6g", 0.1163, 0.3544, 0.6752]], "relaxed_in": "r²SCAN", "starting_structure": "a measured one from the Crystallography Open Database"}, "ground_state": {"method": "r²SCAN", "program": "our DFT code", "energy_above_hull_meV_per_atom": 0, "magnetic_order": "none"}, "notes_on_the_results": {"notes": ["VASP then ran HSE06 on three of the defect's structures and on the perfect cell, with the atoms held. Those are the states that were stable in r²SCAN or might become so, and the hybrid hasn't tested any other charge. The valence-band top is the perfect cell's highest level, moved by r²SCAN's step from its k-point to the true top, and the gap of 6.9 eV is HSE06's by our DFT code.", "The study in r²SCAN has these doubts. A hole traps itself beside it by 1.04 eV, and in the perfect crystal by 1.03 eV, so the defect hardly binds it, and the energy and levels at a charge of 0 aren't counted. The hybrid ran only on its structures, so a level beside a charge of 0 isn't settled here either.", "As the Fermi level rises through the gap, the defect's charge seems to go from +1 to −1. (+1/−1) isn't settled: at a charge of 0, the study in r²SCAN, with self-interaction taken out, traps its hole, and the hybrid binds it less than that study does, and by under 0.6 eV if at all, on a structure from that study. Whatever that state's energy, the charges +1 and −1 cross 0.46 eV above the valence-band top and 6.47 eV below the conduction-band bottom, so the acceptor level is at least that deep. The charge of +1 may not be stable at all, since the state at a charge of 0 may lie lower.", "Counting from the valence-band top, the study from r²SCAN's energies, in the same gap, has (0/−1) at 1.04 eV. That study's energy at a charge of 0 isn't plain r²SCAN's, whose self-interaction tends to spread a carrier. The trapped hole's energy is taken from its orbital, as calculated in the same structure without that carrier. Not all of that study's levels are settled.", "At a charge of −1, it has 6 O at 2.09 to 2.12 Å, where Mg had 6 O at 2.07 Å. At a charge of +1, it has 6 O at 1.93 to 2.25 Å, where Mg had 6 O at 2.07 Å, and lies 0.3 Å off the site, and one O atom has moved 1.3 Å off its site, and two O have formed a bond of 1.50 Å.", "At a charge of +1, HSE06 leaves a force of 0.8 eV/Å, net of any in the perfect cell, on an atom, so that state might gain up to some tenths of an eV by relaxing. With self-interaction taken out, the study in r²SCAN traps a hole 1.04 eV from the valence-band top, at a charge of 0. Methods can differ by half an eV or more on such a carrier, even on one structure.", "These further numbers aren't settled. A state at a charge of 0 isn't counted, since a carrier is bound less than in r²SCAN with its self-interaction taken out. If it is counted, then by HSE06's own states, at +1, 0 and −1, the metastable (0/−1) lies 0.33 eV above the valence-band top.", "No starting structure put a second hole into the first one's distortion, so a state with two may lie lower than any here, which would deepen its level or add one.", "HSE06 often makes so wide a gap too narrow, by a few tenths of an eV or, in the widest, by over 2 eV, so levels may lie further from one edge or both than is given, and one just inside the true gap may be missed.", "The remaining notes are on the crystal's structure and ground state.", "Learned potentials relaxed some other structures of this formula and put them higher, and DFT didn't calculate them, so one may still be lower."]}, "run_times": {"this_property": ["Our DFT code, r²SCAN single point (14 atoms, 72 k-points): 8 s on 4 vCPUs (AMD EPYC).", "Our DFT code, HSE06 single point with band energies (14 atoms, 36 k-points, bands at 1 k-point): 34 s on 16 vCPUs (AMD EPYC).", "Our DFT code, r²SCAN single point with band energies (14 atoms, 135 k-points, bands at 4 k-points): 8 s on 4 vCPUs (AMD EPYC).", "Our DFT code, r²SCAN DFPT Γ-point phonons, permittivity and Born charges with their ground state (14 atoms, 72 k-points, further k-points of its own for the field's response): 18 s on 16 vCPUs (AMD EPYC).", "pydefect, finite-size charge corrections, 21 runs: 2 to 4 s each on 4 vCPUs, summing to 52 s.", "Its runs, timed or not, include those on the perfect crystal, and the semilocal search for the defect's structures."]}}